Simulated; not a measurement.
{"formula": "Ca2AlTaO6", "space_group": "P2_1/c", "property": "surface energy and band edges", "of": {"face": "(0 1 0)", "termination": "half a plane of O, with half a plane of O at 0.40 Å, Ca at 1.38 Å, O at 1.49 Å, AlTa at 1.58 Å, O at 1.67 Å, Ca at 1.77 Å and 2 O at 2.73 Å beneath it as cut"}, "method": {"name": "r²SCAN on a slab, with HSE06 for the band edges that are marked so", "program": "dft", "known_error": "In our tests on ten faces, ionisation energies were on average 0.4 eV off in HSE06 and 0.8 in r²SCAN, and up to 1.1 and 1.7 too low (MgO), and seven faces' affinities 0.3 and 0.4 eV off on average, and up to 0.9 and 1.2; the surface energy is untested."}, "notes": ["The band edges are the crystal's own, and leave out the face's states in the gap.", "The cut isn't flat, but goes round some atoms.", "The slab is bare and stoichiometric. A learned potential (PET-OMat) chose its cut and starting positions, from which r²SCAN relaxed it, with its middle held. A reconstruction may have been missed.", "The values leave out spin–orbit coupling.", "The remaining notes are on the crystal's structure and ground state.", "In a wide-gap oxide of Ti, V, Nb, Ta, Mo or W, the gap in r²SCAN is typically 0 to 15% below the measured edge of absorption, by our tests."], "structure": {"cell": {"a": 5.361, "b": 5.423, "c": 9.299, "beta": 125.07}, "sites": [["Ca", "4e", 0.2415, 0.0359, 0.749], ["Al", "2a", 0, 0, 0], ["Ta", "2d", 0.5, 0, 0.5], ["O", "4e", 0.1705, 0.2173, 0.4627], ["O", "4e", 0.2449, 0.709, 0.4621], ["O", "4e", 0.3172, 0.0163, 0.2452]], "relaxed_in": "r²SCAN", "starting_structure": "a calculated one from the Open Quantum Materials Database", "slab": {"atoms": 60, "thickness_A": 16.3, "surface_cell": {"a": 5.36, "b": 7.61, "gamma": 90.1}}}, "values": {"surface_energy_J_per_m2": 1.57, "ionisation_energy_eV": 7.77, "electron_affinity_eV": 3.0, "ionisation_energy_hse06_eV": 8.56, "electron_affinity_hse06_eV": 2.68, "gap_at_face_eV": 4.06, "filled_surface_states_above_valence_top_eV": 0.7, "tensile_surface_stress_averaged_over_directions_N_per_m": 0.7, "outer_atoms_move_out_from_slab_middle_A": {"O": -0.01}}, "ground_state": {"method": "r²SCAN", "program": "dft", "energy_above_hull_meV_per_atom": 0, "magnetic_order": "none"}, "notes_on_the_results": {"notes": ["The cut breaks 19.6 Ca–O (2.38 to 2.68 Å) and 9.8 Al–O (1.91 to 1.92 Å) bonds per nm², besides 4.9 Ca–O (3.03 Å) contacts, for the two new faces together.", "Another cut of this face gives 1.65 J/m²."]}, "run_times": {"this_property": ["The learned potential PET-OMat, first guess at the structure, which DFT may not use (20 atoms): 10 s on 4 vCPUs (AMD EPYC).", "The learned potential PET-OMat, screening and relaxations of candidate slabs, 3 runs (at most 128 atoms): from 2.5 min (1 face) to 10 min (14 faces) on 16 vCPUs, summing to 16 min.", "r²SCAN single point, 12 runs (cell with vacuum): from 15 s (40 atoms, 9 k-points) to 31 s (60 atoms, 12 k-points) on 16 vCPUs (AMD EPYC), summing to 4.7 min.", "r²SCAN single point, 7 runs: from 12 s (20 atoms, 60 k-points) to 31 s (40 atoms, 6 k-points, cell with vacuum) on 4 vCPUs (AMD EPYC), summing to 2.7 min.", "r²SCAN relaxation in a fixed cell, 10 runs (9 k-points, cell with vacuum): from 19 s (40 atoms, 5 steps) to 43 s (60 atoms, 7 steps) on 16 vCPUs (AMD EPYC), summing to 4.7 min.", "r²SCAN single point with band energies, 5 runs (60 atoms, cell with vacuum): from 58 s (12 k-points, bands at 22 k-points) to 90 s (16 k-points, bands at 38 k-points) on 16 vCPUs (AMD EPYC), summing to 6.0 min.", "r²SCAN single point with band energies, 2 runs (20 atoms, bands at 1 k-point): 9 s (24 k-points) and 9 s (36 k-points) on 4 vCPUs (AMD EPYC).", "HSE06 single point with band energies (20 atoms, 24 k-points, bands at 3 k-points): 17 s on 16 vCPUs (AMD EPYC).", "HSE06 single point, 5 runs (40 atoms, cell with vacuum): from 52 s to 61 s (both of those: 6 k-points) on 16 vCPUs (AMD EPYC), summing to 4.5 min.", "Together these used 9.9 vCPU-hours.", "These runs were for 5 cuts of its faces together."]}}